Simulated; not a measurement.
{"material": "amorphous SiO₂/largely crystalline HfO₂ with an oxide layer of 50% Ra and 50% Zr", "family": "dipole layers between amorphous silica and largely crystalline hafnia", "design": {"dopant": "Zr", "codopant": "Ra", "share": 50}, "added_cations_1e14_per_cm2": {"Ra": 3.63, "Zr": 3.63}, "method": "Learned potentials made this structure. NEP89 quenched the two films, and PET-MAD relaxed them, and then, with every mass set to 25 u, melted the middle of the stack at 5000 K, held it at 3200 K for 4.5 ps, cooled it to 1400 K in 9 ps and then to 100 K, and relaxed it. r²SCAN at 500 eV (PAW, Γ point, dipole correction) then relaxed it for up to 12 steps, towards 0.12 eV/Å. Atoms tagged 0 stayed where the potentials put them, and those tagged 2 moved as one body. The undoped stacks' and crystalline oxides' values were calculated beforehand in the DFT code, with the same PAW files. A threshold shift is the vacuum step of a blank, which is the same stack with a layer of HfO₂, less this stack's.", "check_against_measurements": "This method missed its check: for six elements, differences between mean shifts were 0.32 V off, where 0.25 was allowed and predicting no change gives 0.44. That supports a large change's direction, and not its size. The other quantities are unchecked. No measured shift was compared for Ra. No measured shift was compared for Zr.", "limits": "There is no silicon channel, gate metal or fixed charge, and the layer was put at the interface by hand. The potentials have no explicit long-range electrostatics. PET-MAD's energies favour large dipoles more than r²SCAN's do, so it probably exaggerates differences between layers. The slab's free faces can set its gap. The melt's height is fixed by an assumed volume for each oxide, which the added thickness mostly repeats.", "note": "This is one small glass. Its step scatters from glass to glass by 0.6 to 1.2 V, depending on the layer, so only the mean of many is a prediction. A state's shares are as the DFT code divides it among the atoms, and another division would give other shares.", "zero_of_the_shifts": "The blank only adds HfO₂ to HfO₂, which should shift nothing, yet its vacuum step lies 0.26 ± 0.05 V from that of the stack with no layer, for an unknown cause. So the zero of these shifts is unsure by about that much, and those from the blank were mostly more negative than the measured ones.", "threshold_shift_of_all_cells_V": {"mean": -0.737, "standard_error": 0.071, "cells": 128, "mean_from_the_stack_with_no_layer": -0.472}, "r2SCAN": {"vacuum_step_hafnia_less_silica_eV": -1.523, "slab_gap_eV": 3.967, "highest_filled_state_shares": {"O": 0.94, "Si": 0.0, "Hf": 0.05, "Zr": 0.0, "Ra": 0.01}, "lowest_empty_state_shares": {"O": 0.37, "Si": 0.01, "Hf": 0.06, "Zr": 0.55, "Ra": 0.01}, "threshold_shift_V": 0.228, "largest_force_left_eV_per_angstrom": 0.19, "dopants": {"Ra": {"effective_coordination_number": 7.21, "oxygen_bond_angstrom": 2.901, "share_of_its_oxygens_on_Si": 0.24, "share_of_its_oxygens_on_Hf": 0.83}, "Zr": {"effective_coordination_number": 5.08, "oxygen_bond_angstrom": 2.059, "share_of_its_oxygens_on_Si": 0.61, "share_of_its_oxygens_on_Hf": 0.39}}, "Si_O_Si_bridges": 41, "oxygens_on_one_Si": 14, "O_O_bonds": 0}, "structure_from_the_learned_potentials": {"cell_angstrom": [10.5, 10.5, 30.0], "elements": "O O Si O O O O Si O O O Si O O O Si O Si Si O O O O O O O Si O Si Si O O O Si O O Si O Si O Si O O O O Si O O Si O Si O O O O Si O O Si O O Si Si O O Si Si O Si Si O O O O Hf O O O O O O O O O Hf Hf O Hf Hf O O Hf O Hf O O O Hf O Hf Hf O O O O O O Hf Hf O O O Hf Hf O O Hf O Hf O O Hf O O O Hf O O O O Hf Hf O Hf O O O Hf O O O O Hf Hf O O O O Zr Ra Ra Zr O Ra O O O O O O Zr Zr Ra O", "tags": "10001001100001100100101100100110101011111001100111110011100001001111001122121112221222121112211211212121222122111212121122221221111222112111212111111111111111111111", "positions_angstrom": [[8.346, 7.351, 10.322], [10.329, 9.98, 5.664], [3.38, 1.358, 6.367], [6.757, 5.049, 8.561], [0.836, 9.33, 10.072], [6.169, 8.656, 5.864], [4.841, 9.188, 8.046], [6.086, 1.16, 14.531], [1.157, 2.895, 13.071], [3.032, 5.545, 5.439], [8.821, 7.913, 5.74], [7.364, 7.682, 6.407], [7.902, 3.769, 6.592], [8.78, 9.711, 9.352], [6.195, 10.044, 14.64], [0.332, 0.782, 6.482], [10.494, 8.426, 7.772], [3.991, 2.149, 9.398], [10.331, 9.633, 8.861], [9.469, 2.91, 8.588], [7.869, 6.222, 12.539], [4.723, 3.605, 9.188], [5.82, 5.439, 10.987], [5.006, 0.919, 9.839], [10.488, 4.592, 6.884], [1.016, 7.548, 5.473], [10.056, 3.665, 9.895], [3.54, 8.05, 6.101], [9.413, 3.357, 7.027], [6.376, 5.59, 12.532], [9.074, 4.761, 10.617], [0.295, 0.471, 8.086], [2.753, 2.493, 10.377], [10.304, 8.426, 6.142], [4.586, 3.064, 12.156], [1.853, 0.997, 6.046], [2.006, 9.571, 11.146], [10.395, 6.649, 11.825], [8.616, 8.033, 15.417], [10.449, 2.459, 10.902], [6.173, 2.855, 12.21], [9.912, 2.078, 6.16], [6.963, 6.157, 6.104], [6.785, 3.093, 10.71], [0.834, 4.563, 9.368], [3.625, 4.202, 6.205], [1.872, 6.428, 7.604], [4.754, 1.855, 15.083], [7.665, 8.518, 9.449], [3.485, 9.478, 10.435], [6.055, 4.297, 9.823], [1.576, 0.457, 11.94], [3.558, 1.579, 7.974], [3.666, 2.724, 5.515], [9.705, 1.024, 13.039], [4.874, 9.8, 9.582], [7.396, 1.713, 15.327], [4.324, 0.111, 5.9], [2.386, 6.914, 6.12], [5.187, 4.408, 6.572], [7.48, 7.823, 8.007], [1.404, 6.777, 12.346], [4.714, 9.126, 6.445], [2.556, 3.998, 7.428], [1.695, 2.589, 15.997], [8.934, 6.242, 11.303], [0.43, 1.628, 12.222], [9.77, 6.99, 15.905], [6.7, 4.818, 6.949], [1.29, 4.928, 7.84], [1.935, 8.313, 12.196], [6.272, 9.094, 10.099], [6.537, 5.662, 24.497], [1.287, 8.416, 22.736], [0.942, 7.694, 20.219], [1.279, 5.689, 22.545], [1.457, 6.393, 13.937], [9.804, 6.937, 20.795], [3.693, 8.272, 14.918], [4.791, 8.418, 22.725], [4.79, 0.443, 22.54], [6.537, 0.412, 24.492], [10.482, 9.454, 20.755], [3.035, 5.664, 24.491], [10.04, 9.536, 23.034], [8.285, 1.699, 24.129], [3.531, 0.567, 17.607], [8.286, 6.948, 24.127], [1.169, 3.847, 20.284], [2.86, 0.004, 20.17], [1.486, 2.548, 18.812], [4.787, 1.701, 24.123], [4.786, 3.167, 22.734], [3.901, 9.362, 18.776], [4.67, 6.188, 16.265], [10.037, 8.101, 24.561], [2.936, 7.743, 20.667], [8.408, 2.552, 20.419], [6.535, 8.104, 24.548], [3.402, 5.796, 17.868], [4.787, 6.953, 24.118], [4.124, 3.755, 17.589], [6.535, 2.853, 24.558], [6.989, 4.083, 20.749], [1.283, 3.164, 22.734], [10.034, 5.659, 24.497], [8.293, 8.413, 22.736], [10.477, 2.152, 17.396], [10.032, 4.283, 23.027], [10.034, 2.851, 24.554], [3.007, 7.817, 17.912], [6.866, 7.127, 20.733], [8.245, 5.796, 20.418], [3.033, 4.284, 23.027], [9.779, 4.366, 20.891], [3.04, 8.103, 24.548], [3.524, 2.208, 16.583], [10.04, 0.411, 24.506], [10.399, 5.983, 17.532], [2.975, 4.035, 20.962], [3.034, 2.852, 24.554], [3.04, 9.536, 23.023], [8.292, 0.437, 22.549], [4.788, 5.688, 22.541], [8.626, 5.743, 18.385], [1.285, 1.7, 24.126], [3.041, 0.412, 24.49], [7.125, 1.17, 20.074], [7.178, 7.258, 15.455], [4.77, 5.878, 19.265], [5.531, 8.451, 15.684], [6.537, 4.285, 23.028], [8.283, 3.16, 22.734], [1.284, 6.95, 24.125], [0.175, 0.336, 18.314], [10.35, 2.02, 20.828], [8.284, 5.688, 22.545], [0.962, 0.567, 20.116], [1.395, 5.469, 19.016], [10.157, 4.156, 16.388], [1.282, 0.441, 22.545], [0.313, 7.808, 18.325], [6.543, 9.536, 23.023], [4.868, 7.088, 20.794], [5.491, 9.17, 17.445], [2.405, 5.662, 11.691], [1.932, 5.592, 16.308], [5.26, 6.317, 13.431], [8.78, 0.28, 14.68], [4.756, 2.173, 20.092], [7.031, 4.489, 16.461], [1.174, 4.248, 14.95], [6.447, 1.45, 12.946], [1.27, 9.139, 16.075], [8.897, 2.736, 18.468], [3.074, 4.283, 14.157], [10.18, 0.984, 15.79], [6.674, 4.09, 13.178], [5.276, 8.98, 20.103], [9.089, 8.817, 14.072], [3.583, 6.262, 14.555], [2.78, 3.703, 11.988], [7.963, 9.395, 19.058], [8.499, 9.353, 16.387]]}, "structure_after_r2SCAN": {"cell_angstrom": [10.5, 10.5, 30.0], "elements": "O O Si O O O O Si O O O Si O O O Si O Si Si O O O O O O O Si O Si Si O O O Si O O Si O Si O Si O O O O Si O O Si O Si O O O O Si O O Si O O Si Si O O Si Si O Si Si O O O O Hf O O O O O O O O O Hf Hf O Hf Hf O O Hf O Hf O O O Hf O Hf Hf O O O O O O Hf Hf O O O Hf Hf O O Hf O Hf O O Hf O O O Hf O O O O Hf Hf O Hf O O O Hf O O O O Hf Hf O O O O Zr Ra Ra Zr O Ra O O O O O O Zr Zr Ra O", "tags": "10001001100001100100101100100110101011111001100111110011100001001111001122121112221222121112211211212121222122111212121122221221111222112111212111111111111111111111", "positions_angstrom": [[8.504, 7.339, 10.294], [10.329, 9.98, 5.664], [3.38, 1.358, 6.367], [6.757, 5.049, 8.561], [0.87, 9.316, 10.033], [6.169, 8.656, 5.864], [4.841, 9.188, 8.046], [6.558, 0.925, 14.446], [1.462, 2.818, 12.955], [3.032, 5.545, 5.439], [8.821, 7.913, 5.74], [7.364, 7.682, 6.407], [7.902, 3.769, 6.592], [8.788, 9.718, 9.351], [6.879, 9.806, 14.437], [0.332, 0.782, 6.482], [10.494, 8.426, 7.772], [4.051, 2.103, 9.388], [10.331, 9.633, 8.861], [9.469, 2.91, 8.588], [8.041, 6.134, 12.469], [4.723, 3.605, 9.188], [5.862, 5.378, 11.0], [5.118, 0.899, 9.766], [10.488, 4.592, 6.884], [1.016, 7.548, 5.473], [10.12, 3.617, 9.89], [3.54, 8.05, 6.101], [9.413, 3.357, 7.027], [6.544, 5.539, 12.498], [9.174, 4.742, 10.581], [0.295, 0.471, 8.086], [2.768, 2.398, 10.309], [10.304, 8.426, 6.142], [4.731, 2.816, 11.945], [1.853, 0.997, 6.046], [2.09, 9.536, 11.061], [10.573, 6.573, 11.837], [9.27, 7.706, 15.305], [10.51, 2.424, 10.908], [6.312, 2.755, 12.136], [9.912, 2.078, 6.16], [6.963, 6.157, 6.104], [6.912, 3.07, 10.628], [0.894, 4.514, 9.358], [3.625, 4.202, 6.205], [1.872, 6.428, 7.604], [5.199, 1.406, 15.142], [7.725, 8.481, 9.459], [3.557, 9.474, 10.357], [6.098, 4.257, 9.815], [1.736, 0.424, 11.842], [3.558, 1.579, 7.974], [3.666, 2.724, 5.515], [9.986, 0.962, 13.088], [4.954, 9.779, 9.565], [7.864, 1.507, 15.228], [4.324, 0.111, 5.9], [2.386, 6.914, 6.12], [5.187, 4.408, 6.572], [7.48, 7.823, 8.007], [1.613, 6.753, 12.304], [4.714, 9.126, 6.445], [2.556, 3.998, 7.428], [2.5, 2.056, 15.799], [9.118, 6.219, 11.269], [0.623, 1.582, 12.165], [10.357, 6.596, 15.807], [6.7, 4.818, 6.949], [1.29, 4.928, 7.84], [2.076, 8.294, 12.091], [6.322, 9.032, 10.101], [7.732, 5.153, 24.406], [2.482, 7.907, 22.645], [2.126, 7.152, 19.904], [2.474, 5.179, 22.454], [1.867, 6.458, 13.882], [10.975, 6.433, 20.558], [4.148, 8.145, 14.862], [5.986, 7.909, 22.634], [5.984, -0.066, 22.449], [7.732, -0.097, 24.401], [11.596, 8.932, 20.652], [4.23, 5.154, 24.4], [11.235, 9.027, 22.943], [9.48, 1.19, 24.038], [4.767, 0.355, 17.895], [9.481, 6.439, 24.036], [2.324, 3.436, 20.09], [3.969, -0.64, 20.241], [2.647, 2.388, 18.405], [5.982, 1.192, 24.032], [5.981, 2.657, 22.643], [4.969, 8.935, 18.621], [5.255, 6.047, 16.061], [11.232, 7.592, 24.47], [4.022, 7.006, 20.694], [9.576, 2.001, 20.432], [7.73, 7.594, 24.457], [4.309, 5.484, 17.74], [5.982, 6.444, 24.027], [5.08, 3.535, 17.387], [7.73, 2.344, 24.467], [8.148, 3.53, 20.724], [2.478, 2.654, 22.642], [11.229, 5.15, 24.406], [9.488, 7.904, 22.645], [11.362, 1.768, 17.352], [11.227, 3.774, 22.936], [11.228, 2.342, 24.463], [3.694, 7.489, 18.106], [7.993, 6.583, 20.703], [9.395, 5.278, 20.33], [4.228, 3.775, 22.936], [10.957, 3.875, 20.821], [4.235, 7.593, 24.457], [4.236, 1.883, 16.84], [11.235, -0.099, 24.415], [11.224, 5.65, 17.332], [4.11, 3.522, 20.821], [4.229, 2.343, 24.463], [4.235, 9.026, 22.932], [9.487, -0.072, 22.458], [5.983, 5.179, 22.45], [9.53, 5.325, 18.302], [2.48, 1.19, 24.035], [4.236, -0.098, 24.399], [8.363, 0.586, 20.055], [7.842, 6.934, 15.218], [5.855, 5.626, 18.927], [6.132, 8.071, 15.271], [7.732, 3.775, 22.937], [9.478, 2.65, 22.643], [2.479, 6.441, 24.034], [1.462, -0.01, 18.185], [11.644, 1.59, 20.607], [9.479, 5.178, 22.454], [2.109, -0.027, 20.086], [2.389, 5.148, 18.895], [10.952, 3.734, 16.314], [2.477, -0.068, 22.454], [1.112, 7.422, 18.12], [7.738, 9.026, 22.932], [5.975, 6.58, 20.634], [6.217, 8.632, 17.085], [2.538, 5.662, 11.518], [2.662, 5.253, 16.154], [5.597, 6.445, 13.416], [9.241, -0.0, 14.722], [5.959, 1.61, 20.111], [7.712, 4.308, 16.331], [1.877, 3.658, 14.884], [6.707, 1.389, 12.874], [1.803, 8.906, 15.926], [9.922, 2.362, 18.515], [3.499, 4.244, 13.796], [10.673, 0.722, 15.824], [6.731, 4.02, 13.115], [6.36, 8.444, 19.899], [9.747, 8.583, 14.014], [3.841, 6.18, 14.52], [3.016, 3.731, 11.782], [9.041, 8.697, 19.011], [9.176, 8.975, 16.343]]}, "run_times": ["melt and quench of 2 cells with the learned potential PET-MAD, 64 runs (164 atoms): 1,951 to 5,797 s each on 4 vCPUs (AMD EPYC, Intel Xeon).", "r²SCAN relaxation, 128 runs (164 atoms): 260 to 1,866 s each on 16 vCPUs (AMD EPYC, Intel Xeon).", "HSE06 single point, 4 runs (164 atoms): 632 to 1,075 s each on 16 vCPUs (AMD EPYC, Intel Xeon)."]}